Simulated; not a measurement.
{"property": "adsorption energy beyond DFT", "adsorbate": "H2O", "adsorbate_name": "water", "adsorbate_formula": "H2O", "surface": "α-quartz SiO₂(10-10) with 7.6 vicinal silanols per nm²", "series": ["Adsorption of the hydrides of C, N, O and F on α-quartz SiO₂(10-10) with 7.6 vicinal silanols per nm², changing the element", "Adsorption of water and the alcohols, ROH, on α-quartz SiO₂(10-10) with 7.6 vicinal silanols per nm², changing the group R", "Adsorption of OHx on α-quartz SiO₂(10-10) with 7.6 vicinal silanols per nm², changing the number of H", "Adsorption of oxidants on α-quartz SiO₂(10-10) with 7.6 vicinal silanols per nm², changing the oxidant", "Adsorption of H2O on hydroxylated SiO₂, changing its form and face"], "definition": "The energy of the slab with one adsorbate, less those of the relaxed clean slab and the free adsorbate, so that a negative one means binding. It has no zero-point, thermal or spin–orbit term.", "slab": "The slab was cut from the bulk crystal, with six planes of Si. Its lowest layers are held at the bulk's places, and their cut bonds are capped with OH. Its top was annealed with the learned potential PET-MAD-S 1.6, and r²SCAN+rVV10 then chose among several forms. Its cell has 30 Si, 70 O and 20 H, and one adsorbate on one side, which is 0.76 per nm².", "structures": "A value beyond DFT is from single points on r²SCAN+rVV10's lattice and structures, and not at its own minimum. The structure with the adsorbate is the lowest found in which it stays whole, from poses that learned potentials proposed. No atom of it is within bonding distance of the surface. It donates 1 hydrogen bond and accepts 1 hydrogen bond.", "methods": {"RPA": "Exact exchange and the RPA's correlation on PBEsol's orbitals, with PAW, cutoffs of 570 eV for the orbitals and 200 eV for the response, and the DFT code's own corrections for that cutoff and for the mesh. It takes the whole slab, without spin, in a cell 22 Å high, with the Γ point, and the free adsorbate in a box. rSE adds renormalised single excitations.", "CCSD(T)-corrected": "The slab's value in RPA+rSE, plus CCSD(T)'s less RPA+rSE's on the slab's atoms that lie round the adsorbate, which are cut alike from the clean slab. With H on their 13 cut bonds they make a cluster of 2 separate pieces, H16O11Si7 and H2O. CCSD(T) is MP2, extrapolated from triple- and quadruple-zeta sets with half of the counterpoise correction, plus its difference from MP2 in the smaller set, with frozen cores, frozen natural orbitals and a tolerance of 1 meV. The sets are correlation-consistent, with diffuse functions on O. The cluster's RPA is extrapolated like its MP2, and its functionals take the larger set.", "the functionals": "Plane-wave PAW DFT, with a dipole correction and Gaussian smearing of 0.01 eV, extrapolated to none. r²SCAN+rVV10 relaxed the slabs at a cutoff of 570 eV with the Γ point. rev-vdW-DF2, RPBE-D3, HSE06-D3 and ωB97M-V are self-consistent single points on those structures, at 510 eV (570 for ωB97M-V). D3 is the dftd3 library's, with zero damping for RPBE and Becke–Johnson damping for HSE06. The free adsorbate is in a box, at Γ. The DFT code's cutoffs are the middle of a smooth edge, and its single points have its search for lower electronic states. The slab's runs have no spin, and that with the adsorbate was tested for a magnetic state."}, "known_errors": {"beyond DFT": "Against 14 measured energies of small molecules on hydroxylated silica, CCSD(T)-corrected erred by 0.43 eV (79%) on average, nearly all by binding too strongly, which missed our marks; r²SCAN+rVV10 erred by 0.51 eV (95%) in the same cases. All but one set a powder against the best site of one patch of glass, which is a hollow or a strained Si. In tests of convergence alone, a finer mesh or a higher response cutoff moved the RPA by 0.01 eV (1%) on average. A larger cluster moved the corrected value by 0.01 eV (1%). It also keeps the difference between RPA+rSE in plane waves and in Gaussians, which was 0.02 eV (2%) on average and 0.09 eV at most.", "the functionals": "Against 14 measured energies of small molecules on hydroxylated silica, r²SCAN+rVV10 failed our check. It missed them by 0.51 eV on average (95% of their mean), mostly binding too strongly, and changes between like cases by 0.30 eV (326%). The other methods' errors in the energies were 83% in rev-vdW-DF2, 78% in RPBE-D3, 101% in HSE06-D3 and 93% in ωB97M-V. All but one of those cases set a powder against the best site of a small patch of glass, which has deep hollows and strained Si. They leave out additions across a Si–O bond, by a rule made after the first results. On quartz, the one crystal, r²SCAN+rVV10's error was 5%. In 76 adsorptions of molecules on silicon and, less often, its oxide and nitride, mostly weak ones, the mean differences from our values corrected to CCSD(T) were 8% (0.05 eV) for r²SCAN+rVV10, 10% for rev-vdW-DF2, 12% for ωB97M-V, 15% for RPBE-D3 and 17% for HSE06-D3. In 70 random cases, two searches that were at least as thorough as this one differed by over 0.05 eV in five (by up to 1.2 eV, or about 50%), and in a sixth only one of them found a minimum with the molecule whole. So a lower structure is missed in a few per cent or more. In 25 cases, 1.3 to 2 times the area moved the energy by 0.02 eV on average (1%), and 0.19 at most. In 27 cases on nine crystalline faces, a slab half as thick again moved it by 0.01 eV on average (1%) and 0.08 at most, but on rutile TiO₂(110) the thickness moved it by up to 0.3 eV (12%)."}, "adsorption_energy_eV": {"CCSD(T)-corrected": -0.56, "RPA+rSE": -0.59, "RPA": -0.48, "r²SCAN+rVV10": -0.65, "rev-vdW-DF2": -0.6, "RPBE-D3": -0.5, "HSE06-D3": -0.62, "ωB97M-V": -0.56}, "agreement": "All the methods agree on the sign.", "by_how_much_each_binds_more_than_that_CCSD(T)_value_percent": {"RPA+rSE": 5, "RPA": -14, "r²SCAN+rVV10": 16, "rev-vdW-DF2": 7, "RPBE-D3": -11, "HSE06-D3": 11, "ωB97M-V": 0}, "parts_of_RPA+rSE_eV": {"without_correlation": -0.01, "RPA_correlation": -0.47, "single_excitations": -0.11}, "the_cluster": {"adsorption_energy_on_it_alone_eV": {"r²SCAN+rVV10": -0.48, "ωB97M-V": -0.4, "Hartree–Fock": -0.09, "MP2": -0.41, "RPA": -0.33, "RPA+rSE": -0.42, "CCSD(T)": -0.4}, "the_slab's_CCSD(T)_value_with_r²SCAN+rVV10_in_place_of_RPA+rSE_eV": -0.56, "whole_counterpoise_correction_of_extrapolated_MP2_eV": 0.01, "largest_T1_diagnostic": 0.012, "structure": {"about": "In Å, with z along the outward normal. The cluster's last 13 H are its caps.", "adsorbate": ["O 0.00 0.00 0.00", "H -0.83 -0.33 -0.40", "H -0.13 0.94 0.14"], "cluster": ["Si -0.10 -0.73 -5.13", "O 1.24 -0.17 -4.43", "O -1.33 -0.84 -4.09", "O -0.68 2.28 -3.13", "O 3.63 0.00 -3.33", "O -3.33 -2.46 -3.33", "Si -2.26 2.56 -3.07", "Si -0.66 -4.51 -2.98", "Si 2.05 0.18 -3.07", "Si -4.90 -2.17 -3.09", "Si -1.92 -1.77 -2.90", "Si 0.78 2.94 -2.86", "O -0.90 -2.97 -2.57", "O 1.81 1.73 -2.65", "O -2.91 1.63 -1.88", "O 1.59 -0.79 -1.86", "H -3.83 1.77 -1.62", "H 1.02 -0.42 -1.12", "O -2.09 -0.88 -1.55", "O 0.90 3.82 -1.51", "O 2.61 -3.19 -1.54", "H -2.50 0.00 -1.67", "H 0.47 4.70 -1.51", "H 2.22 -2.29 -1.56", "H -0.49 0.21 -6.22", "H 0.18 -2.08 -5.68", "H 4.48 0.36 -3.08", "H -2.90 2.24 -4.37", "H -2.44 4.00 -2.72", "H -1.34 -4.83 -4.25", "H 0.81 -4.71 -3.09", "H -1.14 -5.41 -1.90", "H -5.65 -2.46 -4.34", "H -5.03 -0.74 -2.72", "H -5.38 -3.04 -1.98", "H 1.20 3.77 -4.02", "H 2.49 -3.73 -2.33"]}}, "run_times": ["r²SCAN+rVV10 and ωB97M-V on capped clusters or the free adsorbate, in a quadruple-zeta basis, in the DFT code (40 atoms): 12 s on one H100.", "r²SCAN+rVV10 and ωB97M-V on capped clusters or the free adsorbate, in a quadruple-zeta basis, in the DFT code (3 atoms): 3 s on 16 vCPUs (AMD EPYC).", "MP2 on capped clusters or the adsorbate, in triple- and quadruple-zeta bases, in the DFT code (40 atoms): 117 s on one H100.", "MP2 on capped clusters or the adsorbate, in triple- and quadruple-zeta bases, in the DFT code (3 atoms): 3 s on 16 vCPUs (AMD EPYC).", "the RPA on PBEsol's orbitals, for capped clusters or the adsorbate, in triple- and quadruple-zeta bases, in the DFT code (40 atoms): 123 s on one H100.", "the RPA on PBEsol's orbitals, for capped clusters or the adsorbate, in triple- and quadruple-zeta bases, in the DFT code (3 atoms): 4 s on 16 vCPUs (AMD EPYC).", "CCSD(T) on capped clusters or the free adsorbate, in a triple-zeta basis, in the DFT code (40 atoms): 36 s on one H100.", "CCSD(T) on capped clusters or the free adsorbate, in a triple-zeta basis, in the DFT code (3 atoms): 2 s on 16 vCPUs (AMD EPYC).", "the RPA on PBEsol's orbitals, in the DFT code, 2 runs (120 to 123 atoms): 53 to 54 s each on one H100.", "the RPA on PBEsol's orbitals, for the free adsorbate, in the DFT code (3 atoms): 14 s on one H200."]}